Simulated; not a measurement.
{"formula": "MgH2Se2O8", "space_group": "P2_1/c", "property": "surface energy and band edges", "of": {"face": "(0 1 0)", "termination": "half a plane of O, with Se at 1.57 Å, O at 1.87 Å, half a plane of O at 2.02 Å, O at 2.40 Å, H at 3.04 Å, Mg at 3.14 Å, H at 3.23 Å, O at 3.88 Å, 2 O at 4.28 Å, O at 4.40 Å, Se at 4.71 Å, Se at 5.88 Å, O at 6.18 Å, 2 O at 6.30 Å and O at 6.71 Å beneath it as cut"}, "method": {"name": "r²SCAN on a slab, with HSE06 for the band edges that are marked so", "program": "dft", "known_error": "In our tests on ten faces, ionisation energies were on average 0.4 eV off in HSE06 and 0.8 in r²SCAN, and up to 1.1 and 1.7 too low (MgO), and seven faces' affinities 0.3 and 0.4 eV off on average, and up to 0.9 and 1.2; the surface energy is untested."}, "notes": ["The band edges are the crystal's own, and leave out the face's states in the gap.", "The cut isn't flat, but goes round some atoms.", "The slab is bare and stoichiometric. A learned potential (PET-OMat) chose its cut and starting positions, from which r²SCAN relaxed it, with its middle held. A reconstruction may have been missed.", "The remaining notes are on the crystal's structure and ground state.", "The gap in r²SCAN is typically 20 to 30% too narrow, by our tests."], "caution": "Some of these results are doubtful; see the notes after them.", "values": {"surface_energy_J_per_m2": 0.4, "ionisation_energy_eV": 10.15, "electron_affinity_eV": 5.74, "ionisation_energy_hse06_eV": 11.12, "electron_affinity_hse06_eV": 5.36, "gap_at_face_eV": 3.47, "filled_surface_states_above_valence_top_eV": 0.94, "tensile_surface_stress_averaged_over_directions_N_per_m": -0.1, "outer_atoms_move_out_from_slab_middle_A": {"O": -0.09}}, "structure": {"cell": {"a": 5.096, "b": 8.629, "c": 8.284, "beta": 118.62}, "sites": [["Mg", "2a", 0, 0, 0], ["H", "4e", 0.4318, 0.0111, 0.6408], ["Se", "4e", 0.3322, 0.6819, 0.2806], ["O", "4e", 0.0505, 0.6295, 0.3068], ["O", "4e", 0.3067, 0.6366, 0.7183], ["O", "4e", 0.3118, 0.5856, 0.0928], ["O", "4e", 0.3458, 0.1468, 0.0419]], "relaxed_in": "r²SCAN", "starting_structure": "a measured one from the Crystallography Open Database", "slab": {"atoms": 78, "thickness_A": 25.9, "surface_cell": {"a": 5.1, "b": 7.36, "gamma": 81.2}}}, "ground_state": {"method": "r²SCAN", "program": "dft", "energy_above_hull_meV_per_atom": 9, "magnetic_order": "none"}, "notes_on_the_results": {"notes": ["Relaxing moves H atoms by up to 1.5 Å, so the values are of a face that has rearranged, and may no longer end as it was cut.", "The cut breaks 5.4 Mg–O (2.10 Å) bonds per nm², besides 5.4 H···O (1.68 Å) hydrogen bonds, for the two new faces together."]}, "run_times": {"this_property": ["The learned potential PET-OMat, first guess at the structure, which DFT may not use (26 atoms): 15 s on 4 vCPUs (AMD EPYC).", "The learned potential PET-OMat, screening and relaxations of candidate slabs, 3 runs (at most 128 atoms): from 2.8 min (1 face) to 11 min (13 faces) on 16 vCPUs, summing to 19 min.", "r²SCAN relaxation in a fixed cell, 8 runs (cell with vacuum): from 32 s (52 atoms, 8 k-points, 9 steps) to 1.7 min (156 atoms, 4 k-points, 10 steps) on 16 vCPUs (AMD EPYC), summing to 7.2 min.", "r²SCAN single point, 12 runs: from 12 s (52 atoms, 24 k-points) to 56 s (156 atoms, 6 k-points, cell with vacuum) on 16 vCPUs (AMD EPYC), summing to 4.9 min.", "r²SCAN single point, 4 runs: from 13 s (26 atoms, 36 k-points) to 36 s (52 atoms, 6 k-points, cell with vacuum) on 4 vCPUs (AMD EPYC), summing to 89 s.", "r²SCAN single point with band energies, 4 runs (cell with vacuum): from 60 s (78 atoms, 8 k-points, bands at 22 k-points) to 3.1 min (156 atoms, 6 k-points, bands at 17 k-points) on 16 vCPUs, summing to 6.5 min.", "r²SCAN single point with band energies, 2 runs (26 atoms, bands at 1 k-point): 12 s (20 k-points) and 12 s (24 k-points) on 4 vCPUs (AMD EPYC).", "HSE06 single point, 5 runs: from 15 s (26 atoms, 20 k-points) to 2.9 min (104 atoms, 4 k-points, cell with vacuum) on 16 vCPUs (AMD EPYC), summing to 6.8 min.", "Together these used 12 vCPU-hours.", "These runs were for 4 cuts of its faces together."]}}